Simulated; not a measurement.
{"formula": "CeFeI6", "space_group": "P-31m", "property": "altermagnetism and spin splitting", "method": {"name": "r²SCAN+U+rVV10 (U = 2.5 eV on Fe)", "program": "dft", "known_error": "Its classing of a given order agreed with a second analysis for all 137 antiferromagnets in our tests, so it is as sure as the calculated order and structure."}, "notes": ["These values belong to the calculated collinear order, which may well not be the real one, and another order would have others.", "The values leave out spin–orbit coupling.", "The remaining notes are on the crystal's structure and ground state.", "r²SCAN leaves the 4f electron of trivalent Ce at the Fermi level, which can make an insulator a metal. A partly filled 4f shell has several states in r²SCAN, and a calculation can end in one that is up to 0.1 eV per atom above the lowest.", "In our tests on five chlorides and bromides, the gap in r²SCAN with a U was up to 1.5 eV too narrow.", "r²SCAN+U+rVV10 can choose the wrong magnetic order, or give one to a crystal that really has none."], "caution": "The crystal's structure or ground state is in some doubt; see the notes after the results.", "values": {"is_altermagnet": false, "largest_spin_moment_within_a_sphere_μB": 3.65}, "structure": {"cell": {"a": 7.257, "c": 6.972}, "sites": [["Ce", "1a", 0, 0, 0], ["Fe", "1b", 0, 0, 0.5], ["I", "6k", 0.3253, 0, 0.2674]], "relaxed_in": "r²SCAN+U+rVV10 (U = 2.5 eV on Fe)", "starting_structure": "a calculated one from the Alexandria database"}, "ground_state": {"method": "r²SCAN+U+rVV10", "program": "dft", "energy_above_hull_meV_per_atom": 45, "magnetic_order": "antiferromagnetic"}, "notes_on_the_results": {"notes": ["In the calculated order, spins are parallel out to 6.97 Å, and opposed in 2/3 of the Fe–Fe pairs at 7.26 Å and in 2/3 at 10.06 Å. The real crystal's pattern can be another.", "It isn't an altermagnet, since a translation takes one spin's atoms to the other's, which makes the two spins' bands the same at every k-point. None of the orders that were searched is one.", "The remaining notes are on the crystal's structure and ground state.", "The crystal's relaxation began in space group C2/m with 8 atoms in the primitive cell, and ended within 0.03 Å of the higher symmetry of space group P-31m.", "Its Ce comes out tetravalent, with no moment, which is doubtful in a compound without N, O, F or Cl: in our tests Ce was trivalent in all 30 such compounds that had a gap and a measured structure, though most of their formulas ask for that. So the real crystal, if it exists, may have moments on Ce, and then a narrower gap or none, whatever the method's usual error."]}}